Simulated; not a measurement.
{"formula": "C6H14Cl2FeNO5", "space_group": "P-1", "property": "electric field gradients and quadrupole couplings", "method": {"name": "r²SCAN+rVV10", "program": "dft", "known_error": "In our tests on 74 crystals, none a known magnet or with a U, 83 quadrupole couplings lay typically 10% from the measured ones, but small ones can be far off, and in four salts with nearly degenerate d orbitals Fe's Mössbauer splittings were mostly 1.6 to 3 times too large."}, "notes": ["The gradients are for atoms at rest. Vzz is the tensor's principal value of largest size. A coupling is the size of eQVzz/h, for the isotope's tabulated quadrupole moment Q (Stone, IAEA, INDC(NDS)-0833, 2021). A site's number counts its element's sites in the structure's order.", "The gradients are those of the magnetic state, whose order, uneven filling of the orbitals or slight distortion can give a site a gradient or an asymmetry that the structure's symmetry forbids. Where it makes a site's atoms differ, the largest is given. An NQR line leaves out the hyperfine field of that order, which would split it.", "Our tests had no ²H, and no ¹⁴N in a molecule. Where water or a CH₃, NH₃ or NH₄ group turns, a measured coupling is an average, and can be far smaller.", "The remaining notes are on the crystal's structure and ground state.", "Without a U, the gap in r²SCAN+rVV10 of a compound with moments on an open d shell can be several times too narrow.", "r²SCAN+rVV10 can choose the wrong magnetic order, or give one to a crystal that really has none."], "caution": "Some of these results are doubtful; see the notes after them.", "structure": {"cell": {"a": 7.138, "b": 8.554, "c": 9.795, "alpha": 91.77, "beta": 98, "gamma": 94.03}, "sites": [["N", "2i", 0.0679, 0.2387, 0.3015], ["H", "2i", 0.0123, 0.2764, 0.2039], ["H", "2i", 0.0381, 0.8202, 0.5164], ["H", "2i", 0.0273, 0.3758, 0.9949], ["H", "2i", 0.0829, 0.4668, 0.3917], ["H", "2i", 0.1342, 0.9398, 0.664], ["H", "2i", 0.1107, 0.0177, 0.2151], ["H", "2i", 0.1623, 0.7204, 0.0001], ["H", "2i", 0.2237, 0.5962, 0.6254], ["H", "2i", 0.2473, 0.3386, 0.4752], ["H", "2i", 0.2462, 0.067, 0.3801], ["H", "2i", 0.2837, 0.422, 0.3144], ["H", "2i", 0.3232, 0.7294, 0.7613], ["H", "2i", 0.3102, 0.1591, 0.2308], ["H", "2i", 0.3693, 0.7619, 0.591], ["Fe", "2i", 0.374, 0.2378, 0.8334], ["C", "2i", 0.094, 0.8195, 0.6261], ["C", "2i", 0.1788, 0.3765, 0.3767], ["C", "2i", 0.1927, 0.111, 0.2802], ["C", "2i", 0.2614, 0.7201, 0.6526], ["C", "2i", 0.398, 0.9632, 0.9902], ["C", "2i", 0.4515, 0.4678, 0.0593], ["O", "2i", 0.0694, 0.645, 0.9465], ["O", "2i", 0.2766, 0.0308, 0.9132], ["O", "2i", 0.3591, 0.3378, 0.0373], ["O", "2i", 0.3708, 0.8405, 0.0534], ["O", "2i", 0.4747, 0.5514, 0.1691], ["Cl", "2i", 0.078, 0.2974, 0.7536], ["Cl", "2i", 0.462, 0.1412, 0.6386]], "relaxed_in": "r²SCAN+rVV10", "starting_structure": "a measured one from the Crystallography Open Database"}, "values": {"sites": {"N": {"Vzz_1e21_V_per_m2": -3.09, "asymmetry": 0.09, "isotope": "14N", "quadrupole_coupling_size_MHz": 1.53, "highest_NQR_line_MHz": 1.18}, "H1": {"Vzz_1e21_V_per_m2": 2.0, "asymmetry": 0.02, "isotope": "2H", "quadrupole_coupling_size_MHz": 0.138, "highest_NQR_line_MHz": 0.104}, "H2": {"Vzz_1e21_V_per_m2": 2.62, "asymmetry": 0.08, "isotope": "2H", "quadrupole_coupling_size_MHz": 0.181, "highest_NQR_line_MHz": 0.139}, "H3": {"Vzz_1e21_V_per_m2": 4.09, "asymmetry": 0.1, "isotope": "2H", "quadrupole_coupling_size_MHz": 0.282, "highest_NQR_line_MHz": 0.219}, "H4": {"Vzz_1e21_V_per_m2": 2.77, "asymmetry": 0.09, "isotope": "2H", "quadrupole_coupling_size_MHz": 0.191, "highest_NQR_line_MHz": 0.148}, "H5": {"Vzz_1e21_V_per_m2": 2.68, "asymmetry": 0.07, "isotope": "2H", "quadrupole_coupling_size_MHz": 0.185, "highest_NQR_line_MHz": 0.142}, "H6": {"Vzz_1e21_V_per_m2": 2.71, "asymmetry": 0.08, "isotope": "2H", "quadrupole_coupling_size_MHz": 0.188, "highest_NQR_line_MHz": 0.144}, "H7": {"Vzz_1e21_V_per_m2": 3.59, "asymmetry": 0.12, "isotope": "2H", "quadrupole_coupling_size_MHz": 0.248, "highest_NQR_line_MHz": 0.193}, "H8": {"Vzz_1e21_V_per_m2": 2.81, "asymmetry": 0.04, "isotope": "2H", "quadrupole_coupling_size_MHz": 0.194, "highest_NQR_line_MHz": 0.147}, "H9": {"Vzz_1e21_V_per_m2": 2.68, "asymmetry": 0.09, "isotope": "2H", "quadrupole_coupling_size_MHz": 0.185, "highest_NQR_line_MHz": 0.143}, "H10": {"Vzz_1e21_V_per_m2": 2.72, "asymmetry": 0.07, "isotope": "2H", "quadrupole_coupling_size_MHz": 0.188, "highest_NQR_line_MHz": 0.144}, "H11": {"Vzz_1e21_V_per_m2": 2.66, "asymmetry": 0.08, "isotope": "2H", "quadrupole_coupling_size_MHz": 0.184, "highest_NQR_line_MHz": 0.142}, "H12": {"Vzz_1e21_V_per_m2": 2.83, "asymmetry": 0.04, "isotope": "2H", "quadrupole_coupling_size_MHz": 0.195, "highest_NQR_line_MHz": 0.148}, "H13": {"Vzz_1e21_V_per_m2": 2.77, "asymmetry": 0.08, "isotope": "2H", "quadrupole_coupling_size_MHz": 0.191, "highest_NQR_line_MHz": 0.147}, "H14": {"Vzz_1e21_V_per_m2": 2.77, "asymmetry": 0.03, "isotope": "2H", "quadrupole_coupling_size_MHz": 0.191, "highest_NQR_line_MHz": 0.145}, "Fe": {"Vzz_1e21_V_per_m2": 1.57, "asymmetry": 0.56}, "C1": {"Vzz_1e21_V_per_m2": 3.9, "asymmetry": 0.23}, "C2": {"Vzz_1e21_V_per_m2": 3.91, "asymmetry": 0.05}, "C3": {"Vzz_1e21_V_per_m2": 3.88, "asymmetry": 0.04}, "C4": {"Vzz_1e21_V_per_m2": 0.91, "asymmetry": 0.39}, "C5": {"Vzz_1e21_V_per_m2": 3.64, "asymmetry": 0.32}, "C6": {"Vzz_1e21_V_per_m2": 3.71, "asymmetry": 0.32}, "O1": {"Vzz_1e21_V_per_m2": -13.3, "asymmetry": 0.85, "isotope": "17O", "quadrupole_coupling_size_MHz": 8.24, "highest_NQR_line_MHz": 2.23}, "O2": {"Vzz_1e21_V_per_m2": -10.3, "asymmetry": 0.73, "isotope": "17O", "quadrupole_coupling_size_MHz": 6.35, "highest_NQR_line_MHz": 1.76}, "O3": {"Vzz_1e21_V_per_m2": -10.6, "asymmetry": 0.62, "isotope": "17O", "quadrupole_coupling_size_MHz": 6.54, "highest_NQR_line_MHz": 1.84}, "O4": {"Vzz_1e21_V_per_m2": -9.94, "asymmetry": 0.76, "isotope": "17O", "quadrupole_coupling_size_MHz": 6.15, "highest_NQR_line_MHz": 1.69}, "O5": {"Vzz_1e21_V_per_m2": -10.0, "asymmetry": 0.81, "isotope": "17O", "quadrupole_coupling_size_MHz": 6.19, "highest_NQR_line_MHz": 1.69}, "Cl1": {"Vzz_1e21_V_per_m2": 8.22, "asymmetry": 0.04, "Vzz_axis": "towards a neighbouring Fe", "isotope": "35Cl", "quadrupole_coupling_size_MHz": 16.2, "highest_NQR_line_MHz": 8.12}, "Cl2": {"Vzz_1e21_V_per_m2": 8.46, "asymmetry": 0.25, "Vzz_axis": "towards a neighbouring Fe", "isotope": "35Cl", "quadrupole_coupling_size_MHz": 16.7, "highest_NQR_line_MHz": 8.44}}}, "ground_state": {"method": "r²SCAN+rVV10", "program": "dft", "energy_above_hull_meV_per_atom": 121, "magnetic_order": "antiferromagnetic"}, "notes_on_the_results": {"notes": ["By Löwdin's projections, Cl1's p orbital along the axis of Vzz holds 1.77 electrons, and the two across it 1.90 each on average; Cl2's p orbital along the axis of Vzz holds 1.76 electrons, and the two across it 1.90 each on average. These counts move charge from anions to cations, so they compare only between sites with like neighbours, and to about 0.03 electron. In our tests an imbalance of under 0.2 electron followed the gradient poorly.", "Where the asymmetry is near 1, Vzz's sign and axis say little.", "The remaining notes are on the crystal's structure and ground state.", "Its volume ends 6% smaller than in the measured structure from which it began. The calculation leaves out thermal and zero-point expansion."]}, "run_times": {"this_property": ["r²SCAN+rVV10 single point with electric field gradients (58 atoms, 72 k-points, spin-polarised): 2.5 min on 16 vCPUs (AMD EPYC).", "r²SCAN+rVV10 single point (58 atoms, 72 k-points, spin-polarised): 3.0 min on 16 vCPUs (AMD EPYC).", "Together these used 87 vCPU-minutes."]}}